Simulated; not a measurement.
{"formula": "TaNiRuRh", "space_group": "Pmmm", "property": "relaxed structure and formation energy", "method": {"name": "r²SCAN", "program": "dft", "known_error": "On magnetic metals in our tests, it missed measured formation enthalpies by 0.08 eV per atom and volumes by 2% on average. Its competing phases and elements may have used any of our builds. Put on one zero, their energies agreed within 0.13 meV per atom in nine of ten, but about one magnetic run in fifty ended in another state."}, "notes": ["A learned potential took the relaxation's first steps, and DFT finished it. No distortion of lower symmetry was looked for, except any that an order of spins or orbitals brings, so the crystal may be unstable against one.", "The values with spin–orbit coupling rest on a further run, with no atom moved and the spins started along c. All the others leave it out.", "The hull is built from a list of measured and predicted phases of these elements, in the same method. Most of those were relaxed by a learned potential and then loosely by DFT, which in a few left the potential's cell as it was.", "In our tests the cohesive energies of 22 transition metals missed by 0.4 eV per atom on average, and a compound carries its elements' errors in proportion.", "The states at the Fermi level are averaged over about 0.1 eV.", "Our list of phases has no other structure of this formula, so none was compared."], "caution": "Some of these results are doubtful; see the notes after them.", "structure": {"cell": {"a": 3.674, "b": 3.82, "c": 3.903}, "sites": [["Ta", "1a", 0, 0, 0], ["Ni", "1g", 0, 0.5, 0.5], ["Ru", "1f", 0.5, 0.5, 0], ["Rh", "1d", 0.5, 0, 0.5]], "relaxed_in": "r²SCAN", "before_relaxation": {"source": "a calculated one from the Alexandria database", "space_group": "Pmmm", "cell": {"a": 3.719, "b": 3.852, "c": 3.94}, "sites": [["Ta", "1a", 0, 0, 0], ["Ni", "1g", 0, 0.5, 0.5], ["Ru", "1f", 0.5, 0.5, 0], ["Rh", "1d", 0.5, 0, 0.5]]}}, "values": {"formation_energy_eV_per_atom": -0.405, "energy_above_hull_meV_per_atom": 20, "cohesive_energy_eV_per_atom": 6.49, "band_gap_eV": 0.0, "states_at_fermi_level_per_eV_per_atom": 0.74, "unenhanced_sommerfeld_coefficient_mJ_per_K2_per_mol_of_atoms": 1.75, "density_g_per_cm3": 13.45, "volume_Å3_per_atom": 13.7, "magnetic_order": "ferromagnetic", "kind_of_order_is_decided_in_this_method": false, "net_moment_μB_per_formula_unit": 0.17, "formation_energy_with_spin_orbit_eV_per_atom": -0.407, "band_gap_with_spin_orbit_eV": 0.0, "states_at_fermi_level_with_spin_orbit_per_eV_per_atom": 0.75, "dimensions_of_bonding": 3, "is_polar": false, "nearest_neighbours_Å": {"Ni–Rh": 2.65, "Ta–Ru": 2.65}, "neighbours": {"Ta": "4 Ru at 2.65 Å, 4 Rh at 2.68 Å and 4 Ni at 2.73 Å [cuboctahedron]", "Ni": "4 Rh at 2.65 Å, 4 Ru at 2.68 Å and 4 Ta at 2.73 Å [cuboctahedron]", "Ru": "4 Ta at 2.65 Å, 4 Ni at 2.68 Å and 4 Rh at 2.73 Å [cuboctahedron]", "Rh": "4 Ni at 2.65 Å, 4 Ta at 2.68 Å and 4 Ru at 2.73 Å [cuboctahedron]"}, "shortest_distances_of_other_pairs_Å": {"Ta–Ta": 3.67, "Ni–Ni": 3.67, "Ru–Ru": 3.67, "Rh–Rh": 3.67}, "lowest_mixture_of_other_formulas": [{"formula": "TaNiRh2", "space_group": "P4/mmm", "share_of_atoms": 0.5, "formation_energy_eV_per_atom": -0.555, "structure_is_from": "Alexandria"}, {"formula": "TaNi2Ru", "space_group": "P4/mmm", "share_of_atoms": 0.25, "formation_energy_eV_per_atom": -0.321, "structure_is_from": "Alexandria"}, {"formula": "Ta3Ru5", "space_group": "Pbam", "share_of_atoms": 0.167, "formation_energy_eV_per_atom": -0.401, "structure_is_by_analogy": true}, {"formula": "Ru", "share_of_atoms": 0.083}], "energy_above_that_mixture_meV_per_atom": 20}, "notes_on_the_results": {"notes": ["Its moments are too faint for the states to be ranked, so the kind of order isn't decided.", "The formation energy is relative to bcc Ta, ferromagnetic fcc Ni, hcp Ru and fcc Rh.", "DFT often gives a metal weak moments that the real one lacks, so this one's may not be real."]}, "run_times": {"relaxation_and_ground_state": ["The learned potential PET-OMat, first guess at the structure, which DFT may not use (4 atoms): 9 s on 4 vCPUs (Intel Xeon).", "r²SCAN single point, 13 runs: from 5 s (4 atoms, 150 k-points, spin-polarised) to 23 s (8 atoms, 294 k-points, spin-polarised, light settings) on 4 vCPUs, summing to 3.1 min.", "r²SCAN relaxation, 2 runs (4 atoms, spin-polarised): 11 s (686 k-points, 5 steps) and 38 s (3,744 k-points, 6 steps) on 16 vCPUs (AMD EPYC).", "r²SCAN single point with band energies (4 atoms, 3,744 k-points, bands at 618 k-points, spin-polarised): 21 s on 16 vCPUs (AMD EPYC).", "r²SCAN single point with density of states (4 atoms, 2,662 k-points, spin-polarised): 15 s on 16 vCPUs (AMD EPYC).", "r²SCAN+SOC single point with density of states (4 atoms, 2,662 k-points): 41 s on 16 vCPUs (AMD EPYC).", "Together these used 46 vCPU-minutes."]}}